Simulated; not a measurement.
{"formula": "Cd4ZnO5", "space_group": "R3m", "property": "effective masses", "method": {"name": "r²SCAN without spin–orbit coupling or phonons, as the bare bands' conductivity masses, averaged over each edge's carriers at 300 K", "program": "The DFT code and BoltzTraP2 26.3.1"}, "notes": ["A carrier's mass is the harmonic mean over directions.", "The distance to the next band is the least at one k-point, among the states within 0.1 eV of the edge.", "A density-of-states mass gives the effective density of states at 300 K, and can lie under the conductivity mass where a band isn't parabolic.", "The remaining notes are on the crystal's structure and ground state.", "The gap of an oxide of Zn, Cd, In or tetravalent Sn in r²SCAN is often half the real one."], "caution": "Some of these results are doubtful; see the notes after them.", "values": {"electron_mass_mₑ": 0.074, "electron_masses_by_direction_mₑ": {"in the ab plane": 0.071, "along c": 0.079}, "electron_density_of_states_mass_mₑ": 0.059, "effective_density_of_conduction_states_at_300_K_per_cm3": 3.6e+17, "conduction_bottom_at": "Γ", "distance_to_the_next_conduction_band_eV": 1.57, "hole_mass_mₑ": 2.4, "hole_masses_by_direction_mₑ": {"in the ab plane": 1.7, "along c": 11}, "hole_density_of_states_mass_mₑ": 3.7, "effective_density_of_valence_states_at_300_K_per_cm3": 1.8e+20, "valence_top_at": "Γ", "distance_to_the_next_valence_band_eV": 0.0}, "structure": {"cell": {"a": 3.489, "c": 43.649}, "sites": [["Cd", "3a", 0, 0, 0], ["Cd", "3a", 0, 0, 0.1951], ["Cd", "3a", 0, 0, 0.4025], ["Cd", "3a", 0, 0, 0.5975], ["Zn", "3a", 0, 0, 0.7985], ["O", "3a", 0, 0, 0.0499], ["O", "3a", 0, 0, 0.245], ["O", "3a", 0, 0, 0.4529], ["O", "3a", 0, 0, 0.6475], ["O", "3a", 0, 0, 0.8428]], "relaxed_in": "r²SCAN", "starting_structure": "a calculated one from the Alexandria database"}, "ground_state": {"method": "r²SCAN", "program": "dft", "energy_above_hull_meV_per_atom": 110, "magnetic_order": "none"}, "notes_on_the_results": {"notes": ["Two bands meet at the valence top.", "The gap of these bands, 0.13 eV, is well under HSE06's with spin–orbit coupling, 1.07, so a light band's mass is probably too light."], "on_the_method": {"known_error": "These bands' gap is far from HSE06's, which our tests don't cover, and a light band's mass can then be off by a factor of two or more."}}, "run_times": {"this_property": ["r²SCAN single point with band energies, 3 runs (10 atoms, 196 k-points): from 14 s (bands at 40 k-points) to 24 s (bands at 110 k-points) on 4 vCPUs, summing to 58 s.", "r²SCAN single point with band energies, 3 runs (10 atoms, 196 k-points): from 9 s (bands at 178 k-points) to 27 s (bands at 320 k-points) on 16 vCPUs (AMD EPYC), summing to 52 s.", "BoltzTraP2, band interpolation and Boltzmann transport (10 atoms, 8 bands, 363 irreducible k-points): 22 s on 4 vCPUs (AMD EPYC).", "Together these used 19 vCPU-minutes."]}}